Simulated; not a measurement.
{"formula": "Ra4YIr3O12", "space_group": "R-3m", "property": "electric field gradients and quadrupole couplings", "method": {"name": "r²SCAN", "program": "dft", "known_error": "These runs use the DFT code's usual PAW data, as the ground state did."}, "notes": ["The gradients are for atoms at rest. Vzz is the tensor's principal value of largest size. A coupling is the size of eQVzz/h, for the isotope's tabulated quadrupole moment Q (Stone, IAEA, INDC(NDS)-0833, 2021). A site's number counts its element's sites in the structure's order.", "Spin–orbit coupling is left out, which can move the gradients at and beside Ir. In our tests it moved some heavy elements' by next to nothing, and Bi's in Bi₂Se₃ by over half.", "We haven't compared a gradient at Ra1 and Ra2 with measurement, so the known error doesn't cover it.", "The gradients are those of the magnetic state, whose order, uneven filling of the orbitals or slight distortion can give a site a gradient or an asymmetry that the structure's symmetry forbids. Where it makes a site's atoms differ, the largest is given. An NQR line leaves out the hyperfine field of that order, which would split it.", "The gradient at Ir depends on how its open d shell is filled, which spin–orbit coupling, left out here, can change. In our tests on four salts of Fe with nearly degenerate d orbitals, the splittings were mostly 1.6 to 3 times too large.", "The remaining notes are on the crystal's structure and ground state.", "Nearly all the compounds of Ra from which the hull is built are copies of like elements' compounds, so a missing competing phase is likelier than usual.", "Without a U, r²SCAN can turn an insulating oxide or halide with moments into a metal.", "The magnetic orders were compared without spin–orbit coupling, which is strong on Ir, and can change which is lowest.", "r²SCAN can give a metal moments that are too large, or that the real one lacks, and can choose the wrong order."], "values": {"sites": {"Ra1": {"Vzz_1e21_V_per_m2": 11.1, "asymmetry": 0.0}, "Ra2": {"Vzz_1e21_V_per_m2": 5.73, "asymmetry": 0.0}, "Y": {"Vzz_1e21_V_per_m2": 1.33, "asymmetry": 0.0}, "Ir1": {"Vzz_1e21_V_per_m2": 28.6, "asymmetry": 0.0, "Vzz_axis": "along c", "isotope": "191Ir", "quadrupole_coupling_size_MHz": 563, "highest_NQR_line_MHz": 282}, "Ir2": {"Vzz_1e21_V_per_m2": 10.7, "asymmetry": 0.0, "Vzz_axis": "along c", "isotope": "191Ir", "quadrupole_coupling_size_MHz": 211, "highest_NQR_line_MHz": 105}, "O1": {"Vzz_1e21_V_per_m2": -9.22, "asymmetry": 0.1, "isotope": "17O", "quadrupole_coupling_size_MHz": 5.71, "highest_NQR_line_MHz": 1.71}, "O2": {"Vzz_1e21_V_per_m2": 8.1, "asymmetry": 0.04, "isotope": "17O", "quadrupole_coupling_size_MHz": 5.01, "highest_NQR_line_MHz": 1.5}}}, "structure": {"cell": {"a": 5.977, "c": 29.423}, "sites": [["Ra", "6c", 0, 0, 0.1286], ["Ra", "6c", 0, 0, 0.287], ["Y", "3a", 0, 0, 0], ["Ir", "3b", 0, 0, 0.5], ["Ir", "6c", 0, 0, 0.4137], ["O", "18h", 0.1538, 0.8462, 0.4574], ["O", "18h", 0.1568, 0.8432, 0.6237]], "relaxed_in": "r²SCAN", "starting_structure": "a guess, made by putting other elements into another crystal's structure, with its cell estimated from like compounds, by learned potentials and a fit to DFT's volumes"}, "ground_state": {"method": "r²SCAN", "program": "dft", "energy_above_hull_meV_per_atom": 0, "magnetic_order": "antiferromagnetic"}, "notes_on_the_results": {"notes": ["By Löwdin's projections in the DFT code, Ir1's d orbitals hold 7.09 electrons, and dxy + dx²−y² − (dxz + dyz)/2 − dz² is +0.46, with z along the axis of Vzz; Ir2's d orbitals hold 6.94 electrons, and dxy + dx²−y² − (dxz + dyz)/2 − dz² is +0.15, with z along the axis of Vzz. These counts move charge from anions to cations, so they compare only between sites with like neighbours, and to about 0.03 electron. A positive imbalance makes Vzz more positive, but uneven p orbitals, which aren't counted, often outweigh it.", "The gradient at Ir1 and Ir2 is less sure than the known error says.", "At Ra1, Ra2, Y, O1 and O2, a coarser mesh of k-points may change the gradient by up to a quarter, or by 0.04 × 10²¹ V/m² where it is small.", "The remaining notes are on the crystal's structure and ground state.", "The crystal's relaxation began in space group C2/m with 20 atoms in the primitive cell, and ended within 0.03 Å of the higher symmetry of space group R-3m.", "We don't give the band gap with spin–orbit coupling, which is in doubt."]}, "run_times": {"this_property": ["r²SCAN single point with electric field gradients (40 atoms, 200 k-points, spin-polarised): 8.8 min on 16 vCPUs (Intel Xeon).", "r²SCAN single point with electric field gradients on a coarser k-mesh as a check (40 atoms, 98 k-points, spin-polarised): 1.9 min on 16 vCPUs (Intel Xeon).", "r²SCAN single point (40 atoms, 200 k-points, spin-polarised): 4.6 min on 16 vCPUs (Intel Xeon).", "Together these used 4.1 vCPU-hours."]}}